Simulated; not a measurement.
{"material": "amorphous Ti₄₇Zr₂₇Ni₂₆", "nominal_atomic_percent": {"Ni": 26.0, "Ti": 47.0, "Zr": 27.0}, "how_its_cells_were_made": "The learned potential PET-MAD-S 1.6 cooled 6 melts of about 100 atoms (starting temperature 1600 to 1900 K) at 13 to 15 K/ps, with its pressure corrected to DFT's, to 45% of their starting temperature, and then to 300 K in a few ps. VASP, in r²SCAN at one k-point, without spin, then relaxed each glass's atoms and volume at 0 K. So fast a quench leaves more disorder than a real glass has, and the composition may really crystallise or unmix.", "cell": "Number 4 of 6. One cell's values scatter about the glass's.", "atoms_in_the_cell": {"Ni": 26, "Ti": 47, "Zr": 27}, "structure": {"method": "A learned potential's quench, relaxed in r²SCAN by VASP.", "cubic_cell_side_angstrom": 11.925, "positions_angstrom": {"Ni": [[2.86, 11.68, 7.36], [10.79, 4.22, 3.09], [2.75, 7.59, 1.37], [9.13, 3.09, 9.03], [2.25, 11.72, 11.31], [8.04, 2.82, 7.02], [6.24, 10.93, 10.58], [3.01, 1.97, 3.77], [11.09, 0.49, 3.99], [6.44, 11.05, 4.51], [0.33, 1.27, 0.12], [11.19, 8.7, 10.74], [2.51, 3.64, 2.14], [0.38, 7.76, 4.49], [7.48, 8.64, 11.19], [8.54, 4.8, 1.9], [5.97, 5.15, 0.74], [7.81, 10.82, 8.21], [6.81, 4.05, 8.84], [0.58, 11.06, 1.68], [1.69, 4.64, 7.11], [2.26, 5.82, 4.85], [2.96, 2.48, 11.54], [10.31, 2.99, 0.77], [6.37, 7.06, 7.53], [6.84, 0.89, 2.42]], "Ti": [[4.06, 6.06, 2.71], [8.41, 9.14, 3.79], [10.9, 10.2, 8.44], [2.23, 2.22, 7.12], [6.59, 9.35, 6.22], [9.61, 0.81, 8.11], [10.56, 8.19, 6.25], [2.57, 1.05, 1.5], [2.04, 7.24, 6.62], [5.21, 11.23, 7.91], [1.65, 9.95, 8.86], [11.12, 9.98, 3.8], [10.07, 1.67, 10.77], [3.1, 10.23, 1.58], [9.73, 2.0, 5.5], [3.92, 10.23, 10.23], [5.06, 3.31, 10.57], [11.75, 10.93, 11.23], [8.97, 4.53, 4.97], [0.76, 6.49, 11.52], [0.44, 8.53, 1.75], [4.03, 10.09, 5.27], [1.82, 9.0, 11.41], [2.52, 8.33, 3.86], [4.79, 7.04, 5.45], [6.59, 4.77, 6.36], [0.11, 2.04, 2.43], [11.79, 0.49, 6.44], [9.85, 9.01, 1.06], [4.04, 8.78, 7.56], [0.81, 3.69, 0.29], [7.22, 0.57, 6.41], [2.04, 3.86, 9.48], [8.64, 11.83, 3.94], [6.6, 2.45, 4.6], [10.54, 5.65, 0.84], [8.08, 7.04, 5.58], [4.68, 11.88, 2.99], [3.53, 1.12, 9.56], [9.41, 10.6, 6.14], [6.25, 8.9, 9.15], [11.34, 3.05, 7.54], [4.31, 0.82, 5.55], [4.91, 0.33, 0.16], [8.79, 8.48, 8.28], [7.6, 1.29, 0.25], [9.31, 7.06, 10.67]], "Zr": [[0.73, 3.14, 4.8], [5.14, 2.48, 7.48], [8.12, 4.12, 11.31], [6.94, 1.31, 9.48], [5.41, 8.63, 3.22], [6.33, 6.18, 10.11], [3.99, 3.99, 4.97], [4.13, 5.32, 7.89], [7.6, 7.17, 1.29], [11.05, 4.58, 10.06], [7.07, 10.41, 1.35], [9.98, 0.0, 1.36], [11.83, 7.2, 8.68], [8.86, 10.76, 10.63], [1.83, 11.7, 4.06], [1.05, 5.67, 2.63], [11.52, 5.58, 5.96], [3.21, 7.33, 9.71], [6.62, 5.35, 3.56], [5.1, 2.92, 1.83], [4.96, 8.27, 0.18], [3.43, 5.27, 0.02], [0.67, 1.05, 9.3], [10.07, 6.91, 3.32], [1.11, 9.9, 6.19], [8.96, 5.54, 7.98], [8.8, 2.53, 2.78]]}}, "density": {"method": "The volume that VASP's r²SCAN gave after the learned potential's quench.", "known_error": "Against 31 measured amorphous metals it was 3% high on average, and its root-mean-square error in a change was 9%.", "g_per_cm3": 6.11}, "resistivity": {"method": "Calculated by the Kubo–Greenwood formula, in r²SCAN without spin, by our plane-wave PAW DFT code, at 500 eV on a shifted 3×3×3 mesh. The formula's delta function is broadened to a half-width of 0.1 eV at 1/e of its height. The conductivity is averaged over the axes. The structure is VASP's relaxed one, with no thermal motion, so the temperature enters only by the Fermi function. Spin–orbit coupling, localisation beyond the cell, and a real sample's impurities, voids and surfaces are left out.", "known_error": "It narrowly missed our bar on 93 measured amorphous metals with under 40% of Mn, Fe and Co. It was about 10% low on average, and the root-mean-square error of the logarithm was 26% (32% among films), against 53% for one constant. By a split made afterwards, the 71 that are based on transition metals give 21% against 28%, with 83% of clearly different pairs in the right order, where our bar is 85%. All ten that measure over 300 µΩ cm came out at 0.4 to 0.7 of that. Only one of the 93 held nitrogen, and none was a boride or phosphide of an early transition metal.", "at_300_k_microohm_cm": 181.0, "at_other_broadenings_microohm_cm": {"0.05 eV": 180.0, "0.2 eV": 173.0, "0.4 eV": 162.0}, "notes_on_the_results": {"cautions": ["Among the checked alloys that were calculated at 100 to 200 µΩ cm, one constant did as well as this method (22%), so a small difference from another such alloy may not be real."]}}, "density_of_states": {"method": "Our sums over the same levels, in r²SCAN without spin, by our plane-wave PAW DFT code, each broadened by exp(−x²/s²) with s = 0.15 eV, and counting both spins.", "known_error": "It wasn't checked against measurements. A measured Sommerfeld coefficient is larger than the bare one, by the electrons' coupling to vibrations and spins.", "at_the_fermi_level_per_ev_and_atom": 1.1}, "run_times": ["r²SCAN ground state and Kubo–Greenwood sums in our DFT code (100 atoms): 413 s on 16 vCPUs (AMD EPYC)."]}